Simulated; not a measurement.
{"formula": "CaPt2InSn", "space_group": "P2_1/m", "property": "Bader charges", "method": {"name": "r²SCAN, with Bader's analysis of the density", "program": "our DFT code", "known_error": "In our tests on over 100 crystals, our DFT code's and VASP's mean charges of an element differed by 0.01 e in the median, and by about 0.3 e at most, in perchlorates, where our DFT code's match a calculation with all the electrons."}, "notes": ["Sites are numbered by element in the order of the structure's list, and are given only where an element's atoms differ by 0.05 e or more.", "A Bader charge is not an oxidation state: in a salt it's usually smaller, and in an alloy it also counts how the atoms share the space.", "Our own script averages the atoms' charges, and gives any maximum of the density on a bond between two like atoms of a non-metal or metalloid to those atoms.", "Electrons between the atoms, as in an electride, count as an atom's unless the density has a maximum there.", "The values leave out spin–orbit coupling."], "structure": {"cell": {"a": 4.83, "b": 4.553, "c": 10.289, "beta": 95.35}, "sites": [["Ca", "2e", 0.2403, 0.25, 0.2402], ["Pt", "2e", 0.288, 0.25, 0.6345], ["Pt", "2e", 0.8299, 0.25, 0.0014], ["In", "2e", 0.7619, 0.25, 0.5079], ["Sn", "2e", 0.3119, 0.25, 0.8865]], "relaxed_in": "r²SCAN", "starting_structure": "a calculated one from the Open Quantum Materials Database"}, "values": {"mean_charges_e": {"Ca": 1.48, "Pt": -1.3, "In": 0.47, "Sn": 0.66}, "charges_of_unlike_sites_e": {"Pt1": -1.47, "Pt2": -1.14}, "mean_basin_volumes_Å3": {"Ca": 14.9, "Pt": 27.9, "In": 21.3, "Sn": 20.6}}, "ground_state": {"method": "r²SCAN", "program": "our DFT code", "energy_above_hull_meV_per_atom": 41, "magnetic_order": "none"}, "run_times": {"this_property": ["Our DFT code, r²SCAN single point with Bader charges (10 atoms, 420 k-points): 17 s on 16 vCPUs (AMD EPYC)."]}}